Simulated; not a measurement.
{"formula": "Tl3Zn2Cl2F5", "space_group": "I4/mmm", "property": "electric field gradients and quadrupole couplings", "method": {"name": "r²SCAN+rVV10", "program": "dft", "known_error": "In our tests on 74 crystals, 83 quadrupole couplings of various elements lay typically 10% from the measured ones, and within 25% four times in five, though small ones can be far off."}, "notes": ["The gradients are for atoms at rest. Vzz is the tensor's principal value of largest size. A coupling is the size of eQVzz/h, for the isotope's tabulated quadrupole moment Q (Stone, IAEA, INDC(NDS)-0833, 2021). A site's number counts its element's sites in the structure's order.", "Spin–orbit coupling is left out, which can move the gradients at and beside Tl. In our tests it moved some heavy elements' by next to nothing, and Bi's in Bi₂Se₃ by over half.", "We haven't compared a gradient at Tl1 and Tl2 with measurement, so the known error doesn't cover it.", "The remaining notes are on the crystal's structure and ground state.", "Without spin–orbit coupling, the gap in r²SCAN+rVV10 of a halide of Tl or Pb is typically about 10% too narrow.", "With spin–orbit coupling a gap in r²SCAN+rVV10 is usually too narrow, so it needn't be nearer the real one than the gap without."], "caution": "The crystal's structure or ground state is in some doubt; see the notes after the results.", "values": {"sites": {"Tl1": {"Vzz_1e21_V_per_m2": -1.19, "asymmetry": 0.0}, "Tl2": {"Vzz_1e21_V_per_m2": 9.67, "asymmetry": 0.0}, "Zn": {"Vzz_1e21_V_per_m2": -3.2, "asymmetry": 0.0, "isotope": "67Zn", "quadrupole_coupling_size_MHz": 9.43, "highest_NQR_line_MHz": 2.83}, "Cl": {"Vzz_1e21_V_per_m2": 7.54, "asymmetry": 0.0, "Vzz_axis": "along c (towards a neighbouring Zn)", "isotope": "35Cl", "quadrupole_coupling_size_MHz": 14.9, "highest_NQR_line_MHz": 7.45}, "F1": {"Vzz_1e21_V_per_m2": 11.2, "asymmetry": 0.0}, "F2": {"Vzz_1e21_V_per_m2": 8.71, "asymmetry": 0.13}}}, "structure": {"cell": {"a": 4.273, "c": 23.179}, "sites": [["Tl", "2a", 0, 0, 0], ["Tl", "4e", 0, 0, 0.1686], ["Zn", "4e", 0, 0, 0.4144], ["Cl", "4e", 0, 0, 0.3117], ["F", "2b", 0, 0, 0.5], ["F", "8g", 0, 0.5, 0.0838]], "relaxed_in": "r²SCAN+rVV10", "starting_structure": "a calculated one from the Alexandria database"}, "ground_state": {"method": "r²SCAN+rVV10", "program": "dft", "energy_above_hull_meV_per_atom": 37, "magnetic_order": "none"}, "notes_on_the_results": {"notes": ["By Löwdin's projections, Cl's p orbital along the axis of Vzz holds 1.79 electrons, and the two across it 1.83 each on average. These counts move charge from anions to cations, so they compare only between sites with like neighbours, and to about 0.03 electron. In our tests an imbalance of under 0.2 electron followed the gradient poorly.", "The remaining notes are on the crystal's structure and ground state.", "The crystal's strongest bonds, judged by their lengths, formed layers before its relaxation, and now form a three-dimensional network."]}, "run_times": {"this_property": ["r²SCAN+rVV10 single point with electric field gradients (12 atoms, 243 k-points): 24 s on 4 vCPUs (Intel Xeon).", "r²SCAN+rVV10 single point (12 atoms, 243 k-points): 33 s on 4 vCPUs (Intel Xeon).", "Together these used 3.8 vCPU-minutes."]}}